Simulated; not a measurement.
{"formula": "ZnS", "space_group": "F-43m", "property": "a dopant's or impurity's charge states, levels and formation energy", "of": {"defect": "Al on Zn's site"}, "series": ["Guests on Zn's site in ZnS (F-43m)", "Al on Zn's site in different crystals"], "results": {"r²SCAN": {"method": {"name": "r²SCAN supercell at one k-point, searched from several starting structures in PBEsol, corrected for its size, and set against HSE06's band edges, with the energies of the states that are stable or nearly so from a larger supercell of 128 atoms", "program": "VASP 6.6.1 for the supercells and the alignment of the band edges, and our DFT code for the host's permittivities, gap in HSE06 and competing phases, with our own scripts for the search, the relaxations and the size correction", "known_error": "As it's run here, 16 levels of single donors were 0.12 eV from measured ones on average, or 39% of their mean depth. It gave no value for 4 more, which may be the harder ones. The tests of the method as it's run here weren't blind: the calculation, and our rules for which values count, were refined after results on those cases had been seen, though nothing was fitted to them. With earlier builds and no larger supercell, a blind test missed our pass mark on 20 donors, whose depths were 0.15 eV from measured ones on average (75% of the mean depth). Formation energies were checked only for 8 interstitial 3d metals in Si, and were 0.43 eV (16%) from measured ones on average, and mostly too low.", "formation_energies": "They are VASP's, all raised by 0.01 eV, which is our DFT code's difference from it on single points at a charge of +1, each with its own elements. That is because VASP's PAW files here are lighter."}, "values": {"host_band_gap_in_HSE06_eV": 3.38, "stable_charges": [1, 0], "transition_levels": [{"charges": "+1/0", "rests_on": "a hydrogen-like model with r²SCAN's band mass", "above_valence_band_eV": 3.34, "below_conduction_band_eV": 0.04, "kind": "shallow donor"}], "formation_energy_with_fermi_level_at_valence_band_top_eV": {"+1": -1.99, "0": 1.35, "-1": 5.4}, "formation_energy_with_fermi_level_in_mid_gap_eV": -0.3, "growth_for_these_energies": {"favours_the_defect": "most", "chemical_potentials_from_elements_at_0_K_eV": {"Al": -0.28, "Zn": 0.0}, "in_equilibrium_with": ["elemental Zn", "solid ZnAl₂S₄ from the Materials Project"]}}, "bader_charges": {"method": "Bader's partition of r²SCAN's density in our DFT code, on VASP's structures and spins, in units of e. They are usually much smaller than formal charges.", "by_the_cell's_charge": {"+1": {"guest": 2.37, "atom_that_it_replaces": 0.97, "nearest_neighbours": [{"element": "S", "count": 4, "mean_charge": -1.2, "in_the_perfect_crystal": -0.97}]}}}, "second_code": {"method": "Our DFT code repeated the stable states in r²SCAN as single points on VASP's structures and spins, with its own PAW files and its own energies of the elements. It then searched each for a lower electronic state, with the spin free and the atoms held. The structures, the band edges, any change in a larger supercell and any hydrogen-like estimate are taken from the first calculation, so those aren't checked.", "formation_energy_from_the_elements_in_mid_gap": {"VASP_eV": -0.59, "dft_eV": -0.58, "difference_as_percent": 0.9}, "search_by_charge": {"+1": "It found no state more than 0.05 eV lower."}}}, "HSE06": {"method": {"name": "HSE06 supercell at one k-point, with the atoms relaxed from where r²SCAN left them after a search in PBEsol, and corrected for its size, with r²SCAN's changes of energy in a larger supercell of 128 atoms", "program": "Our DFT code, after the semilocal runs in VASP 6.6.1, with our own scripts for the search, the relaxations and the size correction", "known_error": "As it's run here, 19 levels of single donors were 0.10 eV from measured ones on average, or 32% of their mean depth. It gave no value for 1 more, which may be the harder ones. The tests of the method as it's run here weren't blind: the calculation, and our rules for which values count, were refined after results on those cases had been seen, though nothing was fitted to them. With an earlier build of VASP, no larger supercell and the atoms held, a blind test missed our pass mark on 20 donors, whose depths were 0.13 eV from measured ones on average (59% of the mean depth)."}, "values": {"host_band_gap_eV": 3.38, "stable_charges": [1, 0], "transition_levels": [{"charges": "+1/0", "rests_on": "a hydrogen-like model with r²SCAN's band mass", "above_valence_band_eV": 3.34, "below_conduction_band_eV": 0.04, "kind": "shallow donor"}]}}, "DD-RSH-CAM": {"method": {"name": "DD-RSH-CAM supercell at one k-point, with the atoms relaxed from where r²SCAN left them after a search in PBEsol, and corrected for its size, with r²SCAN's changes of energy in a larger supercell of 128 atoms", "program": "Our DFT code, after the semilocal runs in VASP 6.6.1, with our own scripts for the search, the relaxations and the size correction", "known_error": "As it's run here, 20 levels of single donors were 0.15 eV from measured ones on average, or 50% of their mean depth, and mostly too deep. The tests of the method as it's run here weren't blind: the calculation, and our rules for which values count, were refined after results on those cases had been seen, though nothing was fitted to them. With an earlier build of VASP, no larger supercell and the atoms held, a blind test missed our pass mark on 17 donors, whose depths were 0.19 eV from measured ones on average (79% of the mean depth)."}, "values": {"host_band_gap_eV": 4.09, "stable_charges": [1, 0], "transition_levels": [{"charges": "+1/0", "rests_on": "a hydrogen-like model with r²SCAN's band mass", "above_valence_band_eV": 4.06, "below_conduction_band_eV": 0.04, "kind": "shallow donor"}]}}}, "agreement": "The functionals r²SCAN, HSE06 and DD-RSH-CAM agree that this defect can turn positive (a donor level), and that it is stable at a charge of +1 and 0. A level counts here however deep it is, and needn't dope the crystal. The one level that can be compared is (+1/0): r²SCAN, HSE06 and DD-RSH-CAM make it shallow by the same hydrogen-like model, and differ by under 1% of the gap. These results aren't independent: the hybrids start from r²SCAN's structures and spins, or from each other's, and try no other charge, and r²SCAN takes HSE06's band edges.", "formation_energy_from_the_elements_in_mid_gap": {"about": "The guest comes from its element at 0 K, and any atom that it replaces returns to its own, so no compound limits their chemical potentials. The Fermi level is in the middle of HSE06's gap, and each method has its own lowest charge there. The elements have r²SCAN's structures and magnetic orders in each method, but for weak moments and moves worth under 0.05 eV, and any change that r²SCAN found in a larger supercell is added in each. Unless it's noted otherwise, the r²SCAN and rev-vdW-DF2 values are VASP's, shifted by our DFT code's difference from it on single points in r²SCAN. The HSE06 value comes from the same code and supercells as its levels, with no dispersion forces. The rev-vdW-DF2 value comes from single points in VASP on r²SCAN's structures and spins, at each charge within 0.5 eV of the lowest in r²SCAN. HSE06's and rev-vdW-DF2's formation energies haven't been checked against measurements.", "r²SCAN": {"program": "VASP, shifted towards our DFT code", "charge": 1, "energy_eV": -0.58}, "HSE06": {"program": "our DFT code", "charge": 1, "energy_eV": -0.57, "by_charge_with_fermi_level_at_valence_band_top_eV": {"+1": -2.25}}, "rev-vdW-DF2": {"program": "VASP, shifted towards our DFT code", "charge": 1, "energy_eV": -0.62}, "agreement": {"on_the_sign": "they agree", "spread_eV": 0.05, "spread_as_percent_of_the_mean_size": 8}}, "explaining_quantities": {"about": "These are for the first supercell, and the charges that came out stable, except those whose energy is only an estimate. Each functional relaxes from the last one's structure, and stops once it's predicted to gain under 8 meV more (16 in r²SCAN, after its first step), so distances may be a few hundredths of an Å off its own minimum, or still the last one's. One k-point can split bonds that should be equal, by as much as 6% for a soft centre in a narrow gap, and so a splitting of that size doesn't show a real distortion. A guest's move off its site may be false too. Orbitals are Kohn–Sham ones at the supercell's one k-point, which misses the band edges, and count from that functional's own valence-band top with no correction for the cell's charge, so they aren't transition levels. The nearest atoms needn't all be bonded.", "host_band_edges_on_r²SCAN's_structure_with_the_mean_potentials_aligned": {"r²SCAN": {"valence_band_top_eV": 0.0, "conduction_band_bottom_eV": 2.7}, "HSE06": {"valence_band_top_eV": -0.45, "conduction_band_bottom_eV": 2.92}}, "host_static_permittivity_in_r²SCAN_principal_values": [8.5, 8.5, 8.5], "r²SCAN": {"moments_and_shares": "within VASP's atomic spheres", "nearest_atoms_of_the_replaced_atom_Å": {"S": [2.33, 2.33, 2.34, 2.34]}, "by_charge": {"+1": {"nearest_atoms_Å": {"S": [2.27, 2.27, 2.27, 2.27]}, "guest_off_its_site_Å": 0.01, "largest_move_of_a_host_atom_Å": 0.07, "the_cell's_moment_μB": 0, "highest_filled_orbital": {"eV": -0.16, "percent_on_the_guest": 0}, "lowest_empty_orbital": {"eV": 3.52, "percent_on_the_guest": 2}}}}, "HSE06": {"moments_and_shares": "Hirshfeld's and Voronoi's, in our DFT code", "nearest_atoms_of_the_replaced_atom_Å": {"S": [2.33, 2.33, 2.34, 2.34]}, "by_charge": {"+1": {"nearest_atoms_Å": {"S": [2.27, 2.28, 2.28, 2.28]}, "guest_off_its_site_Å": 0.01, "largest_move_of_a_host_atom_Å": 0.07, "the_cell's_moment_μB": 0, "highest_filled_orbital": {"eV": -0.19, "percent_on_the_guest": 0}, "lowest_empty_orbital": {"eV": 4.24, "percent_on_the_guest": 4}}}}, "DD-RSH-CAM": {"moments_and_shares": "Hirshfeld's and Voronoi's, in our DFT code", "nearest_atoms_of_the_replaced_atom_Å": {"S": [2.33, 2.33, 2.34, 2.34]}, "by_charge": {"+1": {"nearest_atoms_Å": {"S": [2.26, 2.26, 2.26, 2.26]}, "guest_off_its_site_Å": 0.01, "largest_move_of_a_host_atom_Å": 0.08, "the_cell's_moment_μB": 0, "highest_filled_orbital": {"eV": -0.2, "percent_on_the_guest": 0}, "lowest_empty_orbital": {"eV": 4.97, "percent_on_the_guest": 4}}}}}, "structure": {"host": {"relaxed_in": "r²SCAN", "relaxed_by": "our DFT code", "cell": {"a": 5.39}, "sites": [["Zn", "4a", 0, 0, 0], ["S", "4c", 0.25, 0.25, 0.25]], "starting_structure": "a measured one from the Crystallography Open Database"}, "defect_in_r²SCAN": {"supercell_vectors_Å": [[-8.085, 0.0, 8.085], [0.0, 8.085, 8.085], [-8.085, 8.085, 0.0]], "the_16_nearest_atoms_from_the_guest_by_charge_Å": {"+1": [["S", -1.3, 1.32, -1.31], ["S", 1.31, 1.32, 1.3], ["S", 1.32, -1.3, -1.32], ["S", -1.32, -1.31, 1.32], ["Zn", 2.71, -2.7, 0.03], ["Zn", 0.03, -2.7, 2.71], ["Zn", -2.71, -2.7, -0.04], ["Zn", -0.03, -2.7, -2.71], ["Zn", 2.71, -0.01, 2.7], ["Zn", -2.71, -0.01, -2.71], ["Zn", -2.72, 0.05, 2.71], ["Zn", -2.71, 2.73, 0.02], ["Zn", -0.03, 2.73, 2.71], ["Zn", 2.72, 0.05, -2.72], ["Zn", 2.72, 2.73, -0.03], ["Zn", 0.03, 2.73, -2.72]]}}}, "notes": {"on all the methods": ["Charges from +1 to −1 were calculated, in a supercell of 54 atoms whose images lie 11.4 Å apart. There, at one mean-value k-point, away from Γ, VASP relaxed 17 defect structures with PBEsol, and then, with r²SCAN, the best at each charge that the defect held. A relaxation stops, often at its first step in the second functional, once it is predicted to gain under 4 meV more in the first or 8 meV in the second (16 after its first step), and that gain is counted. One that runs out of steps may have up to 50 meV left. The size correction (after Kumagai and Oba) uses a static permittivity of 8.5. Of the structures in PBEsol, 4 began from random distortions, at a charge of +1. Where PBEsol left other forms near the best there, the lowest few were relaxed in r²SCAN too. Last, one in PBEsol began from the best structure of a nearby charge. That stage found no clearly lower state that is counted.", "Only the nearest neighbours are listed, so longer bonds may be left out.", "Every value leaves out spin–orbit coupling, which in r²SCAN narrows the host's gap by 0.02 eV (1%).", "The host was relaxed with its symmetry kept. On a coarser k-mesh that both codes took, VASP's gap with the supercell's PAW files differs from our DFT code's in HSE06 by −0.023 eV (−0.7%), and in DD-RSH-CAM by −0.018 eV (−0.4%).", "DD-RSH-CAM's share of exact exchange comes from the electronic permittivity in r²SCAN, and wasn't made self-consistent. Fitted to the screening in the random-phase approximation on r²SCAN's bands, its inverse range is 1.30 Å⁻¹.", "The search can still miss a lower structure. In 91 settled defects of a random sample, twelve further random starting structures at each charge that they held lowered the least energy at some Fermi level by over 0.1 eV in 11, in r²SCAN's first supercell. The median of those falls was 0.4 eV (17% of the gap), and the largest 1.9 eV. Counting unstable charges too, 27 of 424 states fell by over 0.1 eV. This record's values include no such further random structures.", "To scale any error here, 0.1 eV is 3% of this crystal's gap in HSE06. The tests and other runs of ours that the methods' notes cite mostly used earlier builds of the programs."], "on r²SCAN": ["Aligned by the mean electrostatic potential, HSE06's valence-band top lies 0.45 eV below r²SCAN's, and its conduction-band bottom 0.22 eV above r²SCAN's, whose gap is 2.70 eV with the supercell's settings. Unless it is said below, a deep level stays put while those edges move, so its depth changes by that edge's shift.", "With r²SCAN, VASP also relaxed the states that are stable or nearly so in a larger supercell, of 128 atoms whose images lie 15.2 Å apart, and corrected them likewise. That changed their energies by −0.01 eV at +1. The results include those changes, while the structures are the first cell's. Any other charge takes the change of the nearest one that was repeated. Counting from the valence-band top, the first cell alone gave (+1/0) shallow, about 0.038 eV from the conduction-band bottom by a hydrogen-like model.", "The level (+1/0) is shallow: no deeper state of its electron was found by a search that began in PBEsol, and a hydrogen-like model with a calculated band mass of 0.2 free-electron masses binds it by roughly 0.038 eV. No negative state was found to be stable in the gap (though the crossing (+1/−1) lies only 0.32 eV inside the conduction band).", "At a charge of +1, it has 4 S at 2.27 Å, where Zn had 4 S at 2.33 Å.", "At a charge of −1 it or the atoms near it can rearrange, but the best such structure that was found misses being stable by 0.67 eV where it comes nearest: it has 3 S at 2.33 Å and 2 Zn at 2.64 to 2.72 Å, where Zn had 4 S at 2.33 Å (of which 1 S is now 3.53 Å away), and lies 1.2 Å off the site.", "With the Fermi level less than 1.99 eV above the valence-band top its energy is below zero, so it would form until it had pushed the Fermi level back.", "HSE06 often makes so wide a gap too narrow, by a few tenths of an eV or, in the widest, by over 2 eV, so levels may lie further from one edge or both than is given, and one just inside the true gap may be missed. The edges' error also passes into the formation energies of charged states, and of those with a shallow or localised carrier.", "The chemical potentials rest on energies at 0 K in r²SCAN, by our DFT code, of the elements, the host and any competing phases, each relaxed within its symmetry and searched for lower magnetic states in small cells. Those phases were picked from lists of known and predicted crystals by earlier calculations and learned potentials' estimates, so one may have been missed. Unmeasured cells that seem to be only the host with a little of the guest weren't counted."], "on HSE06": ["Our DFT code then relaxed the perfect cell and three of the defect's structures in HSE06, on the same lattice. The perfect cell's atoms hardly moved. The valence-band top is the perfect cell's highest level, moved by HSE06's step from its k-point to the true top, and the gap of 3.4 eV is HSE06's by our DFT code.", "At each structure's end our DFT code searched for a lower electronic state, with the net spin free. The atoms were held in that search, so it can miss a state that is lower only once they have moved. For the states that count it found none more than 0.03 eV lower.", "With r²SCAN, VASP also relaxed the states that are stable or nearly so in a larger supercell, of 128 atoms whose images lie 15.2 Å apart, and corrected them likewise. That changed their energies by −0.01 eV at +1. HSE06 wasn't run in that cell, and its energies at those charges are given the same changes. Any other charge takes the change of the nearest one that was repeated.", "As the Fermi level rises through the gap, the defect's charge goes from +1 to 0. (+1/0) is shallow: no deeper state of its electron was found, and a hydrogen-like model with a calculated band mass of 0.2 free-electron masses binds it by roughly 0.038 eV. No negative state was found to be stable in the gap (though the crossing (+1/−1) lies only 0.38 eV inside the conduction band).", "Counting from the valence-band top, the study from r²SCAN's energies, in the same gap, has (+1/0) shallow, about 0.038 eV from the conduction-band bottom by a hydrogen-like model.", "At a charge of +1, it has 4 S at 2.27 Å, where Zn had 4 S at 2.33 Å.", "The defect's own relaxation in HSE06 gained 0.00 eV at +1, 0.01 eV at 0 and 0.02 eV at −1.", "A shallow level's depth isn't the hybrid's own, since the model takes the mass and permittivity that the study in r²SCAN used. HSE06 often makes so wide a gap too narrow, by a few tenths of an eV or, in the widest, by over 2 eV, so levels may lie further from one edge or both than is given, and one just inside the true gap may be missed."], "on DD-RSH-CAM": ["Our DFT code then relaxed the perfect cell and three of the defect's structures in DD-RSH-CAM, on the same lattice. The perfect cell's atoms hardly moved. The valence-band top is the perfect cell's highest level, moved by DD-RSH-CAM's step from its k-point to the true top, and the gap of 4.1 eV is DD-RSH-CAM's by our DFT code. DD-RSH-CAM's share of exact exchange falls from 100% at short range to 18% at long range, which is the inverse of the crystal's electronic permittivity, and is half way between at 0.4 Å.", "At each structure's end our DFT code searched for a lower electronic state, with the net spin free. The atoms were held in that search, so it can miss a state that is lower only once they have moved. For the states that count it found none more than 0.03 eV lower.", "With r²SCAN, VASP also relaxed the states that are stable or nearly so in a larger supercell, of 128 atoms whose images lie 15.2 Å apart, and corrected them likewise. That changed their energies by −0.01 eV at +1. DD-RSH-CAM wasn't run in that cell, and its energies at those charges are given the same changes. Any other charge takes the change of the nearest one that was repeated.", "As the Fermi level rises through the gap, the defect's charge goes from +1 to 0. (+1/0) is shallow: no deeper state of its electron was found, and a hydrogen-like model with a calculated band mass of 0.2 free-electron masses binds it by roughly 0.038 eV. No negative state was found to be stable in the gap (though the crossing (+1/−1) lies only 0.17 eV inside the conduction band).", "Counting from the valence-band top, the study from r²SCAN's energies, in HSE06's gap of 3.4 eV, has (+1/0) shallow, about 0.038 eV from the conduction-band bottom by a hydrogen-like model.", "At a charge of +1, it has 4 S at 2.26 Å, where Zn had 4 S at 2.33 Å.", "At a charge of −1 it can rearrange, but the best such structure that was found misses being stable by 0.37 eV where it comes nearest: it has 3 S at 2.30 Å and 2 Zn at 2.66 to 2.75 Å, where Zn had 4 S at 2.33 Å (of which 1 S is now 3.41 Å away), and lies 1.2 Å off the site.", "The defect's own relaxation in DD-RSH-CAM gained 0.01 eV at +1, 0.03 eV at 0 and 0.02 eV at −1.", "A shallow level's depth isn't the hybrid's own, since the model takes the mass and permittivity that the study in r²SCAN used."]}, "run_times": ["HSE06 single point, with a search for lower states, in our DFT code (54 atoms): 116 s on 8 vCPUs (AMD EPYC).", "HSE06 relaxation, with a search for lower states, in our DFT code, 4 runs (54 atoms): 53 to 225 s each on 8 vCPUs (AMD EPYC, Intel Xeon).", "HSE06 band edges of the host in our DFT code (2 atoms): 4 s on 16 vCPUs (AMD EPYC).", "DD-RSH-CAM single point, with a search for lower states, in our DFT code (54 atoms): 165 s on 8 vCPUs (AMD EPYC).", "DD-RSH-CAM relaxation, with a search for lower states, in our DFT code, 4 runs (54 atoms): 70 to 625 s each on 8 vCPUs (AMD EPYC, Intel Xeon).", "DD-RSH-CAM band edges of the host in our DFT code (2 atoms): 7 s on 16 vCPUs (AMD EPYC).", "HSE06 single point of a reference in our DFT code, 2 runs (1 to 2 atoms): 11 to 15 s each on 8 vCPUs (AMD EPYC).", "r²SCAN single point, with a search for lower states, in our DFT code, 2 runs (54 atoms): 30 to 119 s each on 8 vCPUs (AMD EPYC, Intel Xeon).", "r²SCAN single point of a reference in our DFT code, 2 runs (1 to 2 atoms): 3 to 7 s each on 8 vCPUs (AMD EPYC, Intel Xeon)."]}